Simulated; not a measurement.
{"formula": "HfPdAu4", "space_group": "C2/m", "property": "Mössbauer parameters", "of": {"nucleus": "197Au"}, "method": {"name": "r²SCAN", "program": "dft", "known_error": "Those of linear gold(I) were 11 to 38% too small, and those of square-planar gold(III) up to 1.9 mm/s off, most of all where the measured one is near zero."}, "notes": ["Spin–orbit coupling is left out, which can move the gradients at and beside Hf and Au. In our tests it moved some heavy elements' by next to nothing, and Bi's in Bi₂Se₃ by over half."], "values": {"sites": {"Au1": {"isomer_shift_mm_per_s": null, "quadrupole_splitting_mm_per_s": 0.65, "Vzz_1e21_V_per_m2": 5.89, "asymmetry": 0.48, "Vzz_axis": "along b (along its bonds to Au and Hf)"}, "Au2": {"isomer_shift_mm_per_s": null, "quadrupole_splitting_mm_per_s": 0.79, "Vzz_1e21_V_per_m2": 7.12, "asymmetry": 0.5, "Vzz_axis": "at 66° to its shortest bond (to Au)"}}}, "structure": {"cell": {"a": 5.079, "b": 8.718, "c": 5.068, "beta": 112.55}, "sites": [["Hf", "2a", 0, 0, 0], ["Pd", "2d", 0, 0.5, 0.5], ["Au", "4g", 0, 0.3347, 0], ["Au", "4h", 0, 0.1631, 0.5]], "relaxed_in": "r²SCAN", "starting_structure": "a calculated one from the Alexandria database"}, "ground_state": {"method": "r²SCAN", "program": "dft", "energy_above_hull_meV_per_atom": 46, "magnetic_order": "none"}, "notes_on_the_results": {"notes": ["The parameters are for atoms at rest. Velocities are for the γ ray of 77.3 keV. The splitting has the sign of eQVzz, for the ground level's tabulated quadrupole moment Q of +547 mb (Stone, IAEA, INDC(NDS)-0833, 2021). A site's number counts its element's sites in the structure's order.", "At Au1 the isomer shift comes out as +2.41 mm/s.", "At Au2 the isomer shift comes out as +0.87 mm/s.", "By Löwdin's projections in the DFT code, Au1's d orbitals hold 9.62 electrons, and dxy + dx²−y² − (dxz + dyz)/2 − dz² is +0.03, with z along the axis of Vzz; Au2's d orbitals hold 9.67 electrons, and dxy + dx²−y² − (dxz + dyz)/2 − dz² is +0.05, with z along the axis of Vzz. These counts move charge from anions to cations, so they compare only between sites with like neighbours, and to about 0.03 electron. A positive imbalance makes Vzz more positive, but uneven p orbitals, which aren't counted, often outweigh it.", "The isomer shift is against a source in Pt, from the density at the nucleus by a straight line that is fitted to the measured shifts of 12 sites. It misses those by nearly a fifth of their range, so the shift isn't given as a value."]}, "run_times": {"this_property": ["r²SCAN single point with electric field gradients (6 atoms, 16×16×16 k-mesh): 89 s on 16 vCPUs (Intel Xeon).", "r²SCAN single point with electric field gradients on a coarser k-mesh as a check (6 atoms, 2,028 k-points): 78 s on 4 vCPUs (Intel Xeon).", "r²SCAN single point (6 atoms, 864 k-points): 50 s on 4 vCPUs (AMD EPYC).", "Together these used 32 vCPU-minutes."]}}